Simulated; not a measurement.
{"formula": "Ba6Hf5S16", "space_group": "I4/mmm", "property": "Seebeck coefficient against doping and temperature", "of": {"carriers": "holes"}, "method": {"name": "Boltzmann equation at a constant relaxation time, on HSE06's bands with spin–orbit coupling, as our own script fitted them to its levels and r²SCAN's", "program": "The DFT code and BoltzTraP2 26.3.1", "known_error": "In our tests on 16 doped crystals with gaps under 1 eV in r²SCAN, it missed 66 measured coefficients by 20 μV/K in the median, and nine in ten by under 70. Our checks add no k-points between the lines that a note describes, so a value can occasionally be off by several times what they show, above all where many bands cross near an edge, as in a supercell."}, "notes": ["Each mass is that of one parabolic band with as many holes and the same conductivity or Seebeck coefficient.", "While one sign of carrier conducts, the coefficient depends on how the relaxation time changes with energy, and not on its length. The second set of values has scattering in proportion to the density of states, which in doped crystals missed measurements by more, nearly always falling short, and sometimes had the wrong sign.", "The highest power factor is sought among the dopings of 10¹⁷ to 10²¹ per cm³ that give the coefficient the carriers' own sign, and leave the Fermi level within 0.5 eV of the gap.", "Doping only moves the Fermi level in the static crystal's bands, which is crude at 10²¹ per cm³. Phonon drag and polarons are left out, and whether the crystal can be so doped or so heated isn't calculated."], "caution": "Some of these results are doubtful; see the notes after them.", "structure": {"cell": {"a": 4.968, "c": 55.343}, "sites": [["Ba", "4e", 0, 0, 0.2821], ["Ba", "4e", 0, 0, 0.3672], ["Ba", "4e", 0, 0, 0.4555], ["Hf", "2a", 0, 0, 0], ["Hf", "4e", 0, 0, 0.0903], ["Hf", "4e", 0, 0, 0.1813], ["S", "4c", 0, 0.5, 0], ["S", "4e", 0, 0, 0.045], ["S", "4e", 0, 0, 0.135], ["S", "4e", 0, 0, 0.2261], ["S", "8g", 0, 0.5, 0.0897], ["S", "8g", 0, 0.5, 0.1788]], "relaxed_in": "r²SCAN+rVV10", "starting_structure": "a calculated one from the Materials Project"}, "values": {"net_doping_per_cm3": [1e+18, 1e+19, 1e+20, 1e+21], "seebeck_coefficient_microvolt_per_K": {"300 K": [610, 415, 240, 70], "600 K": [704, 505, 309, 114], "900 K": [734, 544, 346, 151]}, "seebeck_coefficient_with_scattering_by_density_of_states_microvolt_per_K": {"300 K": [476, 282, 134, 87], "600 K": [647, 450, 267, 109], "900 K": [625, 510, 316, 128]}, "seebeck_coefficient_by_axis_microvolt_per_K": {"a": {"300 K": [610, 416, 241, 70], "600 K": [704, 506, 309, 113], "900 K": [733, 543, 345, 150]}, "c": {"300 K": [572, 373, 176, null], "600 K": [672, 475, null, null], "900 K": [782, 586, 394, 241]}}, "conductivity_over_relaxation_time_1e18_per_ohm_m_s": {"300 K": [0.019, 0.19, 1.8, 18], "600 K": [0.018, 0.18, 1.8, 17], "900 K": [0.017, 0.17, 1.7, 17]}, "conductivity_over_relaxation_time_by_axis_1e18_per_ohm_m_s": {"a": {"300 K": [0.028, 0.28, 2.6, 26], "600 K": [0.026, 0.26, 2.6, 26], "900 K": [0.026, 0.26, 2.6, 25]}, "c": {"300 K": [0.00085, 0.0085, 0.076, null], "600 K": [0.00053, 0.0053, null, null], "900 K": [0.00054, 0.0054, 0.053, 0.59]}}, "undoped_seebeck_coefficient_microvolt_per_K": {"600 K": -771, "900 K": -512}, "undoped_seebeck_coefficient_with_scattering_by_density_of_states_microvolt_per_K": {"600 K": -1116, "900 K": -746}, "undoped_seebeck_coefficient_by_axis_microvolt_per_K": {"a": {"600 K": -774, "900 K": -514}, "c": {"600 K": null, "900 K": null}}, "undoped_conductivity_over_relaxation_time_1e18_per_ohm_m_s": {"600 K": 2.7e-05, "900 K": 0.0032}, "undoped_conductivity_over_relaxation_time_by_axis_1e18_per_ohm_m_s": {"a": {"600 K": 4e-05, "900 K": 0.0047}, "c": {"600 K": null, "900 K": null}}, "undoped_carriers_of_each_sign_per_cm3": {"600 K": 240000000000000.0, "900 K": 3e+16}, "fermi_level_below_the_valence_band_top_eV": {"300 K": [-0.11, -0.05, 0.02, 0.14], "600 K": [-0.28, -0.16, -0.04, 0.13], "900 K": [-0.48, -0.3, -0.11, 0.12]}, "conductivity_mass_in_electron_masses": {"300 K": [1.5, 1.5, 1.6, 1.6], "600 K": [1.6, 1.6, 1.6, 1.6], "900 K": [1.6, 1.6, 1.6, 1.6]}, "seebeck_mass_in_electron_masses": {"300 K": [2.5, 2.5, 2.9, 2.4], "600 K": [2.5, 2.5, 2.5, 2.1], "900 K": [2.3, 2.3, 2.3, 2.0]}, "highest_power_factor_over_relaxation_time_1e10_W_per_m_K2_s": {"300 K": 14, "600 K": 26, "900 K": 39}, "doping_at_that_power_factor_per_cm3": {"300 K": 4e+20, "600 K": 5e+20, "900 K": 8e+20}, "seebeck_coefficient_at_that_power_factor_microvolt_per_K": {"300 K": 146, "600 K": 169, "900 K": 166}, "gap_of_these_bands_eV": 1.32}, "ground_state": {"method": "r²SCAN+rVV10", "program": "dft", "energy_above_hull_meV_per_atom": 17, "magnetic_order": "none"}, "notes_on_the_results": {"notes": ["The bands are r²SCAN's, corrected by a fit to HSE06's own levels at 36 k-points. Near the edges the fit misses a point that is left out of it by about 3 meV, on average.", "The bands have a gap of 1.32 eV, against a gap of 0.85 eV in r²SCAN with spin–orbit coupling.", "The sums count the calculated bands' states within 1.2 eV of the band edges, with BoltzTraP2's limit on the Fermi function's argument (fd._FD_XMAX) set to 60. For the second set, our script finds the mean squared velocity at each energy in bins of 0.005 meV, on up to eight randomly shifted k-meshes.", "BoltzTraP2 interpolated the bands from 514 k-points that symmetry leaves distinct, and misses further points near the edges by about 1 meV. The crystal's lattice planes lie up to 27.7 Å apart, so each k-point near a band edge was put on a line of 16 across the zone, at right angles to those planes. As a check, the sums were repeated with lines of half as many, and with a Fourier series that is smoother from one line to the next, each time with other random shifts. That changes the given tables of Seebeck coefficients and conductivities by 3% or less, with a coefficient's size taken as at least 86 μV/K and at most 500. Any that it changes by over 5%, or doesn't give, is null, as is an axis's coefficient wherever its conductivity is. So is any mass or power factor that rests on one, or itself changes by over 10%, or whose best doping isn't settled. The values along an axis are null wherever it conducts under 2% as well as the best, since the fit's errors of a few meV can exceed the bands' own dispersion along it.", "At 900 K and light doping, the undoped crystal's own electrons and holes shrink the second set's values. Those values then hang on the gap.", "The undoped values hang on the gap, and the coefficient above all on the assumption that electrons and holes have the same relaxation time. At 600 and 900 K they hold only for a perfect crystal, since a real one's defects can outnumber so few carriers. At 300 K so few carriers cross the gap that they aren't given.", "The values without an axis are for grains of all orientations side by side. It can conduct under 5% as well along c as it does at best, so the coefficient there is of little use, and a few carriers of the other sign can set it.", "The remaining notes are on the crystal's structure and ground state.", "At its size, the gap in r²SCAN+rVV10 is typically 20 to 40% too narrow, by our tests, and can be under half the real one."]}, "run_times": {"this_property": ["r²SCAN single point (27 atoms, 25 k-points): 20 s on 4 vCPUs (AMD EPYC).", "r²SCAN single point (27 atoms, 81 k-points): 13 s on 16 vCPUs (AMD EPYC).", "r²SCAN single point with band energies, 3 runs (27 atoms, 49 k-points): from 10 s (bands at 5 k-points) to 35 s (bands at 21 k-points) on 16 vCPUs, summing to 66 s.", "r²SCAN+SOC single point with band energies, 6 runs (27 atoms, 49 k-points): from 23 s (bands at 6 k-points) to 2.1 min (bands at 43 k-points) on 16 vCPUs, summing to 5.8 min.", "Gaussian-process model of a hybrid's correction to the bands, 3 runs: 1 to 2 s each on 4 vCPUs (Intel Xeon), summing to 4 s.", "HSE06+SOC single point with band energies, 5 runs (27 atoms, 25 k-points, bands at 6 k-points, light settings): 7.4 to 14 min each on 8 vCPUs (AMD EPYC), summing to 56 min.", "r²SCAN+SOC single point with band energies, 8 runs (27 atoms, 49 k-points): from 3.1 min (bands at 54 k-points) to 6.1 min (bands at 53 k-points) on 16 vCPUs (Intel Xeon), summing to 36 min.", "BoltzTraP2, band interpolation and Boltzmann transport, 3 runs (27 atoms, 22 bands): from 12 s (288 irreducible k-points) to 52 s (514 irreducible k-points) on 4 vCPUs (AMD EPYC), summing to 1.9 min.", "Together these used 19 vCPU-hours."]}}